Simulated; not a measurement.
{"series": "Wet etching by water, with 3 further water molecules: Si–OSiH₃, with OSiH₃ or CH₃ on the centre", "what_changes": "the number of CH₃ groups on the centre", "about": "These values are gathered from the members' own records, and the series may have further members that aren't given here. A pair of members is compared in the methods that have both. The methods disagree on it if two put it in opposite orders, each by more than any stated margin, and it's otherwise too close to tell if one is within that margin. Signs are counted likewise. A percentage is null where the mean size is within the margin. Agreement between methods doesn't show that they're right.", "quantities": [{"quantity": "the free-energy barrier at 25 °C, in kJ/mol, as the largest rise from the separate reactants, their complex or an intermediate", "methods_and_checks": ["Each cluster is a free molecule, whose name gives the bond that breaks after a dash, or as atoms 1 and 2 of its SMILES, and one step's rate isn't a film's etch rate. The functionals' values are def2-TZVPD single points by PySCF 2.15.1, in SMD water unless another continuum is named, on B3LYP-D4's structures, which a learned potential proposed, and with B3LYP-D4's vibrations. Any CCSD(T) is Psi4 1.11's DLPNO, with MP2's correction to the basis limit and ωB97M-V's solvation. The separate reactants are the cluster alone, and the etchant with its waters, each at 1 mol/L but for water, which is pure. Every method's barrier is along the path whose top is the lowest found by ωB97M-V, though it may start from a minimum beside that path, and every method's highest free energy is on that same path, which needn't be the lowest by the other methods. These calculations missed their check against measurements. ωB97M-V's barriers are 13 kJ/mol (17%) off on average for molecules in water, and order 49 of 53 clearly different pairs rightly, but its differences are about as far off as the measured ones are large. Against films' etch rates it's 27 kJ/mol (30%) off for Si, Ge and their compounds, and 44 (54%) too low for metals' oxides. It orders only 24 of 35 clear pairs of films rightly, and wrongly makes nitride faster than silica in dilute HF, and Ge slower than Si in H₂O₂."], "members": [{"member": "Si(OSiH₃)₃–OSiH₃", "note": "Associative.", "ωB97M-V": 89.0, "PBE0-D3(BJ)": 87.2, "r²SCAN-D4": 79.2, "LC-ωPBE-D3(BJ)": 86.8, "ωB97M-V in C-PCM": 97.5}, {"member": "Si(OSiH₃)₂(CH₃)–OSiH₃", "note": "Associative.", "ωB97M-V": 113.4, "PBE0-D3(BJ)": 110.1, "r²SCAN-D4": 98.5, "LC-ωPBE-D3(BJ)": 112.1, "CCSD(T)": 128.6, "ωB97M-V in C-PCM": 123.5}, {"member": "Si(OSiH₃)(CH₃)₂–OSiH₃", "note": "Associative.", "ωB97M-V": 129.4, "PBE0-D3(BJ)": 127.3, "r²SCAN-D4": 122.2, "LC-ωPBE-D3(BJ)": 131.1, "ωB97M-V in C-PCM": 138.1}, {"member": "Si(CH₃)₃–OSiH₃", "note": "Direct.", "ωB97M-V": 148.7, "PBE0-D3(BJ)": 147.3, "r²SCAN-D4": 139.8, "LC-ωPBE-D3(BJ)": 151.3, "CCSD(T)": 163.6, "ωB97M-V in C-PCM": 162.3}], "agreement": {"margin": 4.0, "all methods": {"on_each_member's_sign": {"agree": 4, "disagree": 0}, "on_each_pair's_order": {"agree": 6, "disagree": 0}}, "PBE0-D3(BJ) against ωB97M-V": {"on_each_member's_sign": {"agree": 4, "disagree": 0}, "on_each_pair's_order": {"agree": 6, "disagree": 0}, "mean_difference": -2.15, "mean_absolute_difference_as_percent_of_the_mean_size": 1.8, "mean_absolute_difference_in_changes_between_members_as_percent_of_their_mean_size": 3.1}, "r²SCAN-D4 against ωB97M-V": {"on_each_member's_sign": {"agree": 4, "disagree": 0}, "on_each_pair's_order": {"agree": 6, "disagree": 0}, "mean_difference": -10.2, "mean_absolute_difference_as_percent_of_the_mean_size": 8.5, "mean_absolute_difference_in_changes_between_members_as_percent_of_their_mean_size": 12.3}, "LC-ωPBE-D3(BJ) against ωB97M-V": {"on_each_member's_sign": {"agree": 4, "disagree": 0}, "on_each_pair's_order": {"agree": 6, "disagree": 0}, "mean_difference": 0.2, "mean_absolute_difference_as_percent_of_the_mean_size": 1.6, "mean_absolute_difference_in_changes_between_members_as_percent_of_their_mean_size": 8.9}, "ωB97M-V in C-PCM against ωB97M-V": {"on_each_member's_sign": {"agree": 4, "disagree": 0}, "on_each_pair's_order": {"agree": 6, "disagree": 0}, "mean_difference": 10.2, "mean_absolute_difference_as_percent_of_the_mean_size": 8.5, "mean_absolute_difference_in_changes_between_members_as_percent_of_their_mean_size": 8.6}, "CCSD(T) against ωB97M-V": {"on_each_member's_sign": {"agree": 2, "disagree": 0}, "on_each_pair's_order": {"agree": 1, "disagree": 0}, "mean_difference": 15.0, "mean_absolute_difference_as_percent_of_the_mean_size": 11.5, "mean_absolute_difference_in_changes_between_members_as_percent_of_their_mean_size": 0.8}}}, {"quantity": "the path's highest free energy above the separate reactants at 25 °C, in kJ/mol", "methods_and_checks": ["Each cluster is a free molecule, whose name gives the bond that breaks after a dash, or as atoms 1 and 2 of its SMILES, and one step's rate isn't a film's etch rate. The functionals' values are def2-TZVPD single points by PySCF 2.15.1, in SMD water unless another continuum is named, on B3LYP-D4's structures, which a learned potential proposed, and with B3LYP-D4's vibrations. Any CCSD(T) is Psi4 1.11's DLPNO, with MP2's correction to the basis limit and ωB97M-V's solvation. The separate reactants are the cluster alone, and the etchant with its waters, each at 1 mol/L but for water, which is pure. Every method's barrier is along the path whose top is the lowest found by ωB97M-V, though it may start from a minimum beside that path, and every method's highest free energy is on that same path, which needn't be the lowest by the other methods. These calculations missed their check against measurements. ωB97M-V's barriers are 13 kJ/mol (17%) off on average for molecules in water, and order 49 of 53 clearly different pairs rightly, but its differences are about as far off as the measured ones are large. Against films' etch rates it's 27 kJ/mol (30%) off for Si, Ge and their compounds, and 44 (54%) too low for metals' oxides. It orders only 24 of 35 clear pairs of films rightly, and wrongly makes nitride faster than silica in dilute HF, and Ge slower than Si in H₂O₂."], "members": [{"member": "Si(OSiH₃)₃–OSiH₃", "ωB97M-V": 89.0, "PBE0-D3(BJ)": 87.2, "r²SCAN-D4": 79.2, "LC-ωPBE-D3(BJ)": 86.8, "ωB97M-V in C-PCM": 97.5}, {"member": "Si(OSiH₃)₂(CH₃)–OSiH₃", "ωB97M-V": 113.4, "PBE0-D3(BJ)": 110.1, "r²SCAN-D4": 98.5, "LC-ωPBE-D3(BJ)": 112.1, "CCSD(T)": 128.6, "ωB97M-V in C-PCM": 123.5}, {"member": "Si(OSiH₃)(CH₃)₂–OSiH₃", "ωB97M-V": 129.4, "PBE0-D3(BJ)": 127.3, "r²SCAN-D4": 122.2, "LC-ωPBE-D3(BJ)": 131.1, "ωB97M-V in C-PCM": 138.1}, {"member": "Si(CH₃)₃–OSiH₃", "ωB97M-V": 148.7, "PBE0-D3(BJ)": 147.3, "r²SCAN-D4": 139.8, "LC-ωPBE-D3(BJ)": 151.3, "CCSD(T)": 163.6, "ωB97M-V in C-PCM": 162.3}], "agreement": {"margin": 4.0, "all methods": {"on_each_member's_sign": {"agree": 4, "disagree": 0}, "on_each_pair's_order": {"agree": 6, "disagree": 0}}, "PBE0-D3(BJ) against ωB97M-V": {"on_each_member's_sign": {"agree": 4, "disagree": 0}, "on_each_pair's_order": {"agree": 6, "disagree": 0}, "mean_difference": -2.15, "mean_absolute_difference_as_percent_of_the_mean_size": 1.8, "mean_absolute_difference_in_changes_between_members_as_percent_of_their_mean_size": 3.1}, "r²SCAN-D4 against ωB97M-V": {"on_each_member's_sign": {"agree": 4, "disagree": 0}, "on_each_pair's_order": {"agree": 6, "disagree": 0}, "mean_difference": -10.2, "mean_absolute_difference_as_percent_of_the_mean_size": 8.5, "mean_absolute_difference_in_changes_between_members_as_percent_of_their_mean_size": 12.3}, "LC-ωPBE-D3(BJ) against ωB97M-V": {"on_each_member's_sign": {"agree": 4, "disagree": 0}, "on_each_pair's_order": {"agree": 6, "disagree": 0}, "mean_difference": 0.2, "mean_absolute_difference_as_percent_of_the_mean_size": 1.6, "mean_absolute_difference_in_changes_between_members_as_percent_of_their_mean_size": 8.9}, "ωB97M-V in C-PCM against ωB97M-V": {"on_each_member's_sign": {"agree": 4, "disagree": 0}, "on_each_pair's_order": {"agree": 6, "disagree": 0}, "mean_difference": 10.2, "mean_absolute_difference_as_percent_of_the_mean_size": 8.5, "mean_absolute_difference_in_changes_between_members_as_percent_of_their_mean_size": 8.6}, "CCSD(T) against ωB97M-V": {"on_each_member's_sign": {"agree": 2, "disagree": 0}, "on_each_pair's_order": {"agree": 1, "disagree": 0}, "mean_difference": 15.0, "mean_absolute_difference_as_percent_of_the_mean_size": 11.5, "mean_absolute_difference_in_changes_between_members_as_percent_of_their_mean_size": 0.8}}}, {"quantity": "the free energy of the whole reaction with the neutral reagent, between separate molecules with no explicit water at 25 °C, in kJ/mol", "methods_and_checks": ["Each cluster is a free molecule, whose name gives the bond that breaks after a dash, or as atoms 1 and 2 of its SMILES, and one step's rate isn't a film's etch rate. The functionals' values are def2-TZVPD single points by PySCF 2.15.1, in SMD water unless another continuum is named, on B3LYP-D4's structures, which a learned potential proposed, and with B3LYP-D4's vibrations. Any CCSD(T) is Psi4 1.11's DLPNO, with MP2's correction to the basis limit and ωB97M-V's solvation. The separate reactants are the cluster alone, and the etchant with its waters, each at 1 mol/L but for water, which is pure.", "Against eight measured equilibria, ωB97M-V's net reactions are 28 kJ/mol (109%) too favourable for the four in which HF replaces a borate's OH, and 6 (47%) off on average for the rest."], "members": [{"member": "Si(OSiH₃)₃–OSiH₃", "ωB97M-V": 7.6, "PBE0-D3(BJ)": 8.5, "r²SCAN-D4": 7.2, "LC-ωPBE-D3(BJ)": 10.4, "CCSD(T)": 9.8, "ωB97M-V in C-PCM": 8.5}, {"member": "Si(OSiH₃)₂(CH₃)–OSiH₃", "ωB97M-V": 5.2, "PBE0-D3(BJ)": 6.6, "r²SCAN-D4": 4.5, "LC-ωPBE-D3(BJ)": 8.6, "CCSD(T)": 7.1, "ωB97M-V in C-PCM": 5.9}, {"member": "Si(OSiH₃)(CH₃)₂–OSiH₃", "ωB97M-V": 7.5, "PBE0-D3(BJ)": 8.8, "r²SCAN-D4": 7.0, "LC-ωPBE-D3(BJ)": 10.7, "CCSD(T)": 9.5, "ωB97M-V in C-PCM": 7.9}, {"member": "Si(CH₃)₃–OSiH₃", "ωB97M-V": 7.7, "PBE0-D3(BJ)": 8.8, "r²SCAN-D4": 7.4, "LC-ωPBE-D3(BJ)": 10.3, "CCSD(T)": 9.7, "ωB97M-V in C-PCM": 8.1}], "agreement": {"margin": 4.0, "all methods": {"on_each_member's_sign": {"agree": 4, "disagree": 0}, "on_each_pair's_order": {"agree": 0, "disagree": 0, "too_close_to_tell": 6}}, "PBE0-D3(BJ) against ωB97M-V": {"on_each_member's_sign": {"agree": 4, "disagree": 0}, "on_each_pair's_order": {"agree": 0, "disagree": 0, "too_close_to_tell": 6}, "mean_difference": 1.18, "mean_absolute_difference_as_percent_of_the_mean_size": 16.8, "mean_absolute_difference_in_changes_between_members_as_percent_of_their_mean_size": null}, "r²SCAN-D4 against ωB97M-V": {"on_each_member's_sign": {"agree": 4, "disagree": 0}, "on_each_pair's_order": {"agree": 0, "disagree": 0, "too_close_to_tell": 6}, "mean_difference": -0.475, "mean_absolute_difference_as_percent_of_the_mean_size": 6.8, "mean_absolute_difference_in_changes_between_members_as_percent_of_their_mean_size": null}, "LC-ωPBE-D3(BJ) against ωB97M-V": {"on_each_member's_sign": {"agree": 4, "disagree": 0}, "on_each_pair's_order": {"agree": 0, "disagree": 0, "too_close_to_tell": 6}, "mean_difference": 3.0, "mean_absolute_difference_as_percent_of_the_mean_size": 42.9, "mean_absolute_difference_in_changes_between_members_as_percent_of_their_mean_size": null}, "CCSD(T) against ωB97M-V": {"on_each_member's_sign": {"agree": 4, "disagree": 0}, "on_each_pair's_order": {"agree": 0, "disagree": 0, "too_close_to_tell": 6}, "mean_difference": 2.02, "mean_absolute_difference_as_percent_of_the_mean_size": 28.9, "mean_absolute_difference_in_changes_between_members_as_percent_of_their_mean_size": null}, "ωB97M-V in C-PCM against ωB97M-V": {"on_each_member's_sign": {"agree": 4, "disagree": 0}, "on_each_pair's_order": {"agree": 0, "disagree": 0, "too_close_to_tell": 6}, "mean_difference": 0.6, "mean_absolute_difference_as_percent_of_the_mean_size": 8.6, "mean_absolute_difference_in_changes_between_members_as_percent_of_their_mean_size": null}}}]}